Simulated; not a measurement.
{"material": "amorphous Mg₀.₈Ta₀.₂O₁.₃ on 4H-SiC", "family": "amorphous insulators on GaN and silicon carbide", "design": {"channel": "4H-SiC", "host": "Mg", "guest": "Ta", "share": 0.2, "nitrogen": 0}, "what": "one cell of amorphous Mg₀.₈Ta₀.₂O₁.₃", "formula": "Mg40Ta10O65", "method": "Quenched from the melt with the learned potential PET-MAD, which also gave the vibrations, and relaxed with its cell in r²SCAN (our DFT code). The gap with vibrations is from one snapshot, so its difference from the gap at rest is noisy. A gap is at Γ. It passes over one filled level for every 20 anions, and up to as many empty ones that are spread over fewer than ten atoms. The optical permittivity is from r²SCAN in VASP.", "check_against_measurements": {"summary": "Barriers for holes were compared with 18 photoemission values from three groups, mostly of simple oxides on GaN. A change of insulator within one group's values was 0.63 eV off, against 1.03 eV for predicting no change, but among the metal oxides alone it was hardly better than predicting no change. Barriers for electrons failed the same check (1.6 eV off, no better than no change), and oxynitrides, the interface's own dipole and the other properties are unchecked.", "properties": {"barrier for holes": {"bar": "missed, with an error in a change of 0.63 eV, where 0.5 was allowed and predicting no change gives 1.03", "least_change_taken_as_resolved": "0.65 eV"}}, "failed": {"barrier for electrons": "an error in a change of 1.63 eV, against a bar of 0.50 and 1.60 for predicting no change"}}, "known_limit": "Against 12 measured cases on GaN and SiC, ten of this method's conduction edges were within about 0.8 eV, as often high as low. MgO's was about 3 eV too low, and that of an oxide of Al and Ti 1.5 eV too high. So a change in the barrier for electrons between insulators was no better than predicting none.", "caveats": ["By our own rule, a cell is partly crystallised if its cations' strongest Bragg peak is over half a perfect crystal's. Glassy ones have 0.15 to 0.4 of it, and some lie between.", "The hybrid's gaps of these glasses can miss those of real films by about 2 eV either way. Silica's is 9.9 eV against a measured 8.9 (Afanas'ev and Stesmans, 2000), and MgO's barriers on GaN are 2.3 eV for holes and 0.1 for electrons, against a measured 1.2 and 2.8 (Supardan and colleagues, 2019)."], "quench_ps": 13.8, "partly_crystallised": false, "density_g_cm3": 4.482, "optical_permittivity_zz": 3.118, "gap_ev": {"r2scan": 4.001, "hse06": 5.022, "dielectric_dependent_pbe0": 6.435, "dielectric_dependent_pbe0_with_vibrations": 6.058}, "cations": {"Mg": {"anions_around": 4.725, "median_bond_angstrom": 2.046}, "Ta": {"anions_around": 5.3, "median_bond_angstrom": 1.941}}, "largest_force_left_ev_angstrom": 0.033, "structure_from_learned_potential": {"lattice_angstrom": [[11.198, 0.0, 0.0], [0.0, 11.198, 0.0], [0.0, 0.0, 11.198]], "sites_fractional": [["Mg", 0.8508, 0.0281, 0.1836], ["O", 0.5054, 0.8393, 0.9714], ["O", 0.0049, 0.7942, 0.9433], ["O", 0.1201, 0.7073, 0.7507], ["O", 0.4062, 0.4918, 0.3489], ["O", 0.5765, 0.052, 0.3238], ["Mg", 0.0133, 0.7355, 0.6031], ["Mg", 0.6866, 0.9072, 0.3749], ["O", 0.0311, 0.3749, 0.0743], ["Mg", 0.4818, 0.2616, 0.0737], ["O", 0.6383, 0.9309, 0.5428], ["O", 0.0652, 0.4331, 0.6666], ["Mg", 0.9217, 0.5065, 0.0772], ["Mg", 0.2635, 0.7764, 0.4605], ["Ta", 0.5464, 0.2091, 0.3545], ["O", 0.7733, 0.4219, 0.0335], ["O", 0.1923, 0.2509, 0.8632], ["Mg", 0.0681, 0.3691, 0.8917], ["Ta", 0.8167, 0.9957, 0.9184], ["O", 0.374, 0.7922, 0.6969], ["Mg", 0.9756, 0.2108, 0.0693], ["Mg", 0.8418, 0.4539, 0.8386], ["O", 0.0187, 0.9547, 0.1864], ["O", 0.7677, 0.1817, 0.5618], ["Mg", 0.2646, 0.1604, 0.9946], ["Mg", 0.4089, 0.4735, 0.1631], ["O", 0.9362, 0.1934, 0.2514], ["O", 0.9245, 0.9025, 0.6239], ["O", 0.1481, 0.1688, 0.1225], ["O", 0.6896, 0.5302, 0.8252], ["O", 0.1783, 0.5085, 0.8817], ["O", 0.5633, 0.4112, 0.1303], ["Ta", 0.8072, 0.6294, 0.363], ["O", 0.6669, 0.5906, 0.2857], ["Mg", 0.6975, 0.3464, 0.5288], ["Mg", 0.2373, 0.8476, 0.7987], ["O", 0.2553, 0.6058, 0.5483], ["O", 0.4037, 0.6447, 0.1628], ["O", 0.771, 0.5091, 0.4889], ["Mg", 0.6556, 0.0744, 0.6402], ["Mg", 0.8749, 0.716, 0.8448], ["O", 0.5551, 0.4543, 0.597], ["Mg", 0.5805, 0.8385, 0.8176], ["O", 0.1051, 0.628, 0.1088], ["O", 0.4239, 0.2494, 0.7444], ["O", 0.8869, 0.4933, 0.2535], ["Mg", 0.7611, 0.8165, 0.6239], ["Mg", 0.87, 0.1519, 0.4152], ["O", 0.6847, 0.3045, 0.3425], ["O", 0.3552, 0.4812, 0.7149], ["Mg", 0.2562, 0.7329, 0.1689], ["Mg", 0.7129, 0.4304, 0.213], ["Mg", 0.9685, 0.8699, 0.3314], ["Mg", 0.4308, 0.6831, 0.9958], ["O", 0.587, 0.2973, 0.9267], ["Mg", 0.5174, 0.142, 0.8506], ["O", 0.636, 0.6408, 0.0351], ["O", 0.1452, 0.4267, 0.3027], ["Mg", 0.323, 0.4014, 0.8863], ["Mg", 0.4396, 0.9346, 0.2922], ["Mg", 0.0825, 0.935, 0.0248], ["O", 0.2698, 0.3538, 0.52], ["Mg", 0.979, 0.3542, 0.2935], ["O", 0.5767, 0.8268, 0.2617], ["O", 0.222, 0.9884, 0.9257], ["O", 0.8141, 0.3941, 0.6711], ["O", 0.3271, 0.3528, 0.0589], ["O", 0.9483, 0.5688, 0.9142], ["O", 0.7638, 0.8585, 0.8168], ["O", 0.9172, 0.7201, 0.2677], ["O", 0.7712, 0.7609, 0.456], ["O", 0.5976, 0.7289, 0.6712], ["O", 0.0239, 0.1492, 0.664], ["O", 0.4282, 0.2424, 0.2502], ["O", 0.8157, 0.1299, 0.0435], ["Ta", 0.1107, 0.6586, 0.9407], ["Mg", 0.4368, 0.6268, 0.6322], ["O", 0.2601, 0.7444, 0.961], ["Ta", 0.4792, 0.8695, 0.5838], ["Mg", 0.509, 0.6689, 0.3081], ["Mg", 0.7531, 0.2596, 0.9522], ["O", 0.3771, 0.9352, 0.4681], ["O", 0.9896, 0.6022, 0.4662], ["Ta", 0.9308, 0.4783, 0.5733], ["Ta", 0.6107, 0.489, 0.9712], ["O", 0.3109, 0.8992, 0.1828], ["O", 0.9618, 0.3424, 0.4712], ["O", 0.7295, 0.1079, 0.8146], ["O", 0.7699, 0.911, 0.0576], ["O", 0.4328, 0.1096, 0.0005], ["O", 0.1765, 0.9714, 0.6836], ["O", 0.0964, 0.8518, 0.4728], ["O", 0.8685, 0.6434, 0.6735], ["Mg", 0.3714, 0.9438, 0.0216], ["Mg", 0.1922, 0.551, 0.7079], ["O", 0.9083, 0.294, 0.8674], ["O", 0.978, 0.0308, 0.904], ["Ta", 0.0564, 0.9939, 0.575], ["O", 0.5202, 0.9882, 0.7259], ["Mg", 0.1825, 0.3389, 0.1449], ["O", 0.5105, 0.232, 0.5176], ["Mg", 0.0913, 0.0918, 0.2631], ["Mg", 0.1047, 0.2722, 0.5591], ["Mg", 0.1243, 0.0974, 0.8103], ["Mg", 0.8656, 0.2196, 0.7111], ["O", 0.0736, 0.1067, 0.4426], ["O", 0.4492, 0.5223, 0.9319], ["O", 0.4548, 0.7243, 0.4778], ["O", 0.8371, 0.9883, 0.3528], ["Mg", 0.6894, 0.5696, 0.6565], ["Ta", 0.2576, 0.5061, 0.4094], ["O", 0.2125, 0.6589, 0.331], ["Mg", 0.6314, 0.8058, 0.0969], ["Mg", 0.05, 0.6057, 0.2761], ["Ta", 0.4181, 0.3532, 0.6215]]}, "structure_after_r2scan": {"lattice_angstrom": [[11.285, -0.213, -0.117], [-0.213, 11.224, -0.15], [-0.117, -0.15, 11.185]], "sites_fractional": [["Mg", 0.8529, 0.0274, 0.1868], ["O", 0.5059, 0.8408, 0.9765], ["O", 0.0089, 0.8001, 0.941], ["O", 0.1176, 0.7043, 0.7498], ["O", 0.4052, 0.4951, 0.3388], ["O", 0.573, 0.0439, 0.347], ["Mg", 0.9973, 0.7364, 0.6152], ["Mg", 0.6882, 0.9046, 0.3842], ["O", 0.0284, 0.3686, 0.0802], ["Mg", 0.487, 0.2628, 0.0667], ["O", 0.6415, 0.9239, 0.5521], ["O", 0.0688, 0.4293, 0.6466], ["Mg", 0.9241, 0.5041, 0.0762], ["Mg", 0.2509, 0.7765, 0.473], ["Ta", 0.5561, 0.2044, 0.3492], ["O", 0.7715, 0.4231, 0.0327], ["O", 0.1911, 0.2513, 0.8707], ["Mg", 0.0673, 0.3636, 0.8982], ["Ta", 0.8219, 0.0035, 0.9241], ["O", 0.3667, 0.792, 0.6926], ["Mg", 0.9807, 0.1977, 0.0647], ["Mg", 0.8453, 0.4573, 0.8288], ["O", 0.018, 0.9548, 0.1901], ["O", 0.7544, 0.1852, 0.5603], ["Mg", 0.2666, 0.1616, 0.0004], ["Mg", 0.4151, 0.479, 0.1532], ["O", 0.939, 0.1849, 0.2466], ["O", 0.9228, 0.9095, 0.6256], ["O", 0.1513, 0.1679, 0.1268], ["O", 0.6882, 0.5147, 0.8188], ["O", 0.1694, 0.5085, 0.8802], ["O", 0.5658, 0.4157, 0.1251], ["Ta", 0.8075, 0.628, 0.3679], ["O", 0.6688, 0.5863, 0.2846], ["Mg", 0.6824, 0.3491, 0.546], ["Mg", 0.235, 0.8488, 0.7971], ["O", 0.2623, 0.6037, 0.5488], ["O", 0.4057, 0.6485, 0.1598], ["O", 0.7697, 0.5012, 0.4871], ["Mg", 0.6639, 0.0676, 0.6494], ["Mg", 0.8611, 0.7223, 0.8613], ["O", 0.5485, 0.4678, 0.606], ["Mg", 0.5809, 0.8479, 0.8251], ["O", 0.102, 0.6312, 0.1076], ["O", 0.4132, 0.2404, 0.7244], ["O", 0.8895, 0.4922, 0.2544], ["Mg", 0.7624, 0.818, 0.6346], ["Mg", 0.8432, 0.1671, 0.4028], ["O", 0.7037, 0.2831, 0.3234], ["O", 0.3483, 0.4776, 0.719], ["Mg", 0.259, 0.7316, 0.1702], ["Mg", 0.7162, 0.4258, 0.2099], ["Mg", 0.9665, 0.8737, 0.3329], ["Mg", 0.4257, 0.6853, 0.9921], ["O", 0.5854, 0.2936, 0.9181], ["Mg", 0.499, 0.1429, 0.8401], ["O", 0.6517, 0.647, 0.0249], ["O", 0.1426, 0.4283, 0.3021], ["Mg", 0.3152, 0.4054, 0.8886], ["Mg", 0.4405, 0.926, 0.2964], ["Mg", 0.0889, 0.939, 0.0329], ["O", 0.2708, 0.3559, 0.51], ["Mg", 0.9785, 0.3504, 0.2734], ["O", 0.58, 0.8246, 0.2636], ["O", 0.2215, 0.9882, 0.9269], ["O", 0.8246, 0.391, 0.6645], ["O", 0.328, 0.3511, 0.0598], ["O", 0.9427, 0.5749, 0.9174], ["O", 0.7616, 0.8661, 0.8235], ["O", 0.9173, 0.7187, 0.2752], ["O", 0.7685, 0.7571, 0.4619], ["O", 0.5907, 0.7313, 0.6857], ["O", 0.0242, 0.1509, 0.6626], ["O", 0.4452, 0.2272, 0.2365], ["O", 0.8071, 0.1347, 0.0446], ["Ta", 0.1059, 0.6622, 0.9378], ["Mg", 0.4386, 0.6241, 0.6381], ["O", 0.2598, 0.7443, 0.9588], ["Ta", 0.4804, 0.8618, 0.5853], ["Mg", 0.5142, 0.6665, 0.3099], ["Mg", 0.7521, 0.2613, 0.9455], ["O", 0.375, 0.9198, 0.469], ["O", 0.9831, 0.6019, 0.4749], ["Ta", 0.933, 0.4574, 0.5526], ["Ta", 0.6153, 0.492, 0.9682], ["O", 0.3133, 0.899, 0.18], ["O", 0.9587, 0.3242, 0.4534], ["O", 0.7491, 0.109, 0.8092], ["O", 0.774, 0.9133, 0.0592], ["O", 0.43, 0.1106, 0.9938], ["O", 0.1742, 0.9725, 0.6867], ["O", 0.0888, 0.8494, 0.4756], ["O", 0.8497, 0.6667, 0.6882], ["Mg", 0.3724, 0.9447, 0.0219], ["Mg", 0.1897, 0.5508, 0.7048], ["O", 0.907, 0.3008, 0.8643], ["O", 0.9848, 0.0461, 0.9254], ["Ta", 0.0577, 0.9957, 0.5741], ["O", 0.5233, 0.991, 0.7315], ["Mg", 0.1846, 0.3394, 0.146], ["O", 0.5153, 0.2633, 0.5019], ["Mg", 0.0932, 0.095, 0.2685], ["Mg", 0.109, 0.2635, 0.5463], ["Mg", 0.1248, 0.0959, 0.8132], ["Mg", 0.8687, 0.2177, 0.7082], ["O", 0.0985, 0.1048, 0.4462], ["O", 0.4512, 0.5218, 0.9366], ["O", 0.4704, 0.7176, 0.4822], ["O", 0.8366, 0.9909, 0.3566], ["Mg", 0.6882, 0.5828, 0.6606], ["Ta", 0.2613, 0.5091, 0.4044], ["O", 0.2141, 0.6615, 0.3328], ["Mg", 0.6341, 0.8074, 0.0988], ["Mg", 0.0492, 0.609, 0.2772], ["Ta", 0.4122, 0.3575, 0.6178]]}, "run_times": ["r²SCAN and HSE06 on the channel's crystal in our DFT code (8 atoms): 8 s on 16 vCPUs (Intel Xeon).", "melt, quench and vibrations of the glass with PET-MAD, 6 runs (115 atoms): 1,229 to 3,295 s each on 4 vCPUs (AMD EPYC, Intel Xeon).", "r²SCAN relaxation of the glass in our DFT code, 6 runs (115 atoms): 214 to 335 s each on 16 vCPUs (AMD EPYC, Intel Xeon).", "levels of the glass in our DFT code, once with HSE06 and twice with dielectric-dependent PBE0, 6 runs (115 atoms): 270 to 458 s each on 16 vCPUs (AMD EPYC, Intel Xeon).", "melt and quench of the insulator on the channel with PET-MAD, 10 runs (295 atoms): 1,020 to 1,898 s each on 16 vCPUs (AMD EPYC, Intel Xeon).", "r²SCAN relaxation of the stack in our DFT code, 10 runs (391 atoms): 221 to 541 s each on 16 vCPUs (Intel Xeon)."]}